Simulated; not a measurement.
{"formula": "Rb2Na2BaSb2", "space_group": "R-3m", "property": "spin–orbit splittings at the band edges", "method": {"name": "r²SCAN with spin–orbit coupling", "program": "dft", "known_error": "In our tests on 11 semiconductors with no atom heavier than tellurium, r²SCAN's split-off energies were typically 5% under the measured ones (in Carrier and Wei, arXiv:cond-mat/0403409), while its gaps are usually too narrow, and its spin splittings have had only one test against measurement (Sakano et al., arXiv:1205.3005)."}, "notes": ["The bands, and so the gap, were made self-consistent with spin–orbit coupling, with no atom moved.", "The crystal has an inversion, which with time reversal keeps every level twofold, so no band's spins are split.", "Coordinates of k are in the reciprocal axes of the conventional cell.", "The remaining notes are on the crystal's structure and ground state.", "Without spin–orbit coupling, a narrow gap in r²SCAN+rVV10 of a compound of Sb, Te, Hg or Tl can be too wide as well as too narrow.", "With spin–orbit coupling a gap in r²SCAN+rVV10 is usually too narrow, so it needn't be nearer the real one than the gap without."], "values": {"r²SCAN_gap_without_the_coupling_eV": 1.2, "r²SCAN_gap_with_the_coupling_eV": 1.03, "valence_top_at": "zone-boundary point k = (0, 0, 1.5)", "conduction_bottom_at": "Γ", "valence_spin_splitting_meV": 0, "valence_spin_splitting_coefficient_α_eV_Å": 0, "conduction_spin_splitting_meV": 0, "conduction_spin_splitting_coefficient_α_eV_Å": 0}, "structure": {"cell": {"a": 5.499, "c": 29.662}, "sites": [["Rb", "6c", 0, 0, 0.1337], ["Na", "6c", 0, 0, 0.3885], ["Ba", "3a", 0, 0, 0], ["Sb", "6c", 0, 0, 0.2669]], "relaxed_in": "r²SCAN+rVV10", "starting_structure": "a calculated one from the Alexandria database"}, "ground_state": {"method": "r²SCAN+rVV10", "program": "dft", "energy_above_hull_meV_per_atom": 24, "magnetic_order": "none"}, "notes_on_the_results": {"notes": ["Without the coupling, neither edge is a threefold level that lies clear of the other bands, so no split-off energy is given."]}, "run_times": {"this_property": ["r²SCAN single point, 2 runs (7 atoms): 7 s (49 k-points) and 16 s (196 k-points) on 4 vCPUs (Intel Xeon).", "r²SCAN single point with band energies, 2 runs (7 atoms, 49 k-points): 11 s (bands at 46 k-points) and 13 s (bands at 17 k-points) on 4 vCPUs (Intel Xeon).", "r²SCAN+SOC single point with band energies (7 atoms, 49 k-points, with a search for the band edges over many further k-points): 11 s on 16 vCPUs (Intel Xeon).", "Together these used 6.1 vCPU-minutes."]}}